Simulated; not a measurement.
{"formula": "Rh3PdB2", "space_group": "C2/m", "property": "Bader charges", "method": {"name": "r²SCAN, with Bader's analysis of the density", "program": "our DFT code", "known_error": "In our tests on over 100 crystals, our DFT code's and VASP's mean charges of an element differed by 0.01 e in the median, and by about 0.3 e at most, in perchlorates, where our DFT code's match a calculation with all the electrons."}, "notes": ["A Bader charge is not an oxidation state: in a salt it's usually smaller, and in an alloy it also counts how the atoms share the space.", "Our own script averages the atoms' charges, and gives any maximum of the density on a bond between two like atoms of a non-metal or metalloid to those atoms.", "Electrons between the atoms, as in an electride, count as an atom's unless the density has a maximum there."], "structure": {"cell": {"a": 12.146, "b": 3.269, "c": 8.219, "beta": 116.69}, "sites": [["Rh", "4i", 0.0705, 0, 0.1823], ["Rh", "4i", 0.179, 0, 0.5474], ["Rh", "4i", 0.2906, 0, 0.9115], ["Pd", "4i", 0.435, 0, 0.2992], ["B", "4i", 0.1182, 0, 0.9335], ["B", "4i", 0.3694, 0, 0.6358]], "relaxed_in": "r²SCAN", "starting_structure": "a calculated one from the Alexandria database"}, "values": {"mean_charges_e": {"Rh": -0.14, "Pd": -0.04, "B": 0.24}, "mean_basin_volumes_Å3": {"Rh": 14.8, "Pd": 15.8, "B": 6.4}}, "ground_state": {"method": "r²SCAN", "program": "our DFT code", "energy_above_hull_meV_per_atom": 38, "magnetic_order": "none"}, "run_times": {"this_property": ["Our DFT code, r²SCAN single point with Bader charges (12 atoms, 735 k-points): 33 s on 16 vCPUs (Intel Xeon)."]}}